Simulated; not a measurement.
{"material": "Mo(110) on SrHfO₃(001) (orthorhombic perovskite structure)", "family": "metal films on oxides and halides", "design": {"metal": "Mo(110)", "substrate": "SrHfO3(001)"}, "interface": "Mo(110) on SrHfO₃(001) (orthorhombic perovskite structure)", "metal_structure": "bcc", "model": "A clean film on a clean face, at 0 K. It is strained to a common cell with at least six of its atoms to a layer, and never to a smaller one or a multiple of that, even where the two lattices match, so it usually meets the face at many different sites. The work of adhesion is the work to part them, or twice the metal's surface energy if that is less. The contact angle follows from it by the Young–Dupré equation.", "method": "r²SCAN+rVV10 with PAW at 450 eV, in the DFT code. The learned potential PET-MAD searched for the face's reconstruction and the film's placing, and DFT relaxed the lowest that it found, with the ceramic's lower half held and the film's outer layers rigid. There is no dipole correction. Each material's crystal and surface energy, and an insulator's band edges, were calculated once beforehand, and aren't among this design's timed runs.", "check_against_measurements": {"summary": "The work of adhesion was compared with published wetting, mostly read at second hand (Harding 1970, Ogino 1973, Li 1992, Gladkikh 2015, and others). Nearly all is of liquid drops, whose works were divided by 0.78, the median ratio of the liquids' measured tensions to the calculated surface energies. On 46 pairs, changes were 0.73 J/m² off, against 0.84 for predicting none, but changes of substrate alone were no better than predicting none, and Fe, Co and Ni on silica came out about 1 J/m² too low. So the least change is supported only for a change of metal. A single contact angle, fitted to all pairs, does better, at 0.60. Pairs that reacted in the laboratory were left out, though some are allowed here, such as Ti on MgO. The angle was not scored, and the height and the barrier are unchecked. Three pairs that were found later, on Y₂O₃ and BaTiO₃, were missed by 0.4 to 0.6 J/m², and leave those figures nearly as they are. Only 16 of the listed crystals were compared, so the rest are unchecked, as are films of Sb, Bi and compounds.", "properties": {"work of adhesion": {"bar": "missed, with an error in a change of 0.73 J/m² where at most 0.45 was allowed, and 73% of signs right where 80% were needed", "least_change_taken_as_resolved": "0.8 J/m²"}}, "failed": {"a work of adhesion's change between two substrates": "an error in a change of 0.68 J/m², against a bar of 0.45 and 0.60 for predicting no change"}}, "work_of_adhesion_J_per_m2": 1.93, "work_to_part_J_per_m2": 1.93, "work_to_part_before_sides_relax_J_per_m2": 3.3, "work_to_part_by_PET_MAD_J_per_m2": 1.38, "given_back_as_sides_relax_J_per_m2": {"film": 0.22, "ceramic": 1.16}, "contact_angle_degrees": 115, "metal_surface_energy_J_per_m2": 3.37, "ceramic_surface_energy_mean_of_both_faces_J_per_m2": 1.63, "first_layer_above_highest_ceramic_atom_angstrom": 1.45, "first_layer_to_nearest_ceramic_atom": {"Mo–O": {"least_angstrom": 2.02, "mean_angstrom": 2.55, "film_atoms": 14, "film_atoms_near_the_least": 10, "near_means_within_angstrom": 0.35}, "Mo–Sr": {"least_angstrom": 3.04, "mean_angstrom": 3.6, "film_atoms": 14, "film_atoms_near_the_least": 4, "near_means_within_angstrom": 0.35}, "Mo–Hf": {"least_angstrom": 2.98, "mean_angstrom": 3.44, "film_atoms": 14, "film_atoms_near_the_least": 8, "near_means_within_angstrom": 0.35}}, "in_the_top_angstrom_of_a_cell_of_the_bare_face": "4 O, 2 Sr and 2 Hf", "area_angstrom2": 94.1, "film_principal_strains": [0.0305, -0.0665], "angle_as_laid_between_film_shortest_in_plane_bond_and_face_shortest_repeat_degrees": 25.1, "k_mesh": [3, 3, 1], "electron_barrier_with_HSE06_edges_eV": 1.42, "ceramic_HSE06_gap_on_its_mesh_eV": 5.88, "barrier_range_over_the_middle_atoms_eV": 0.63, "barrier_definition": "The bulk's HSE06 conduction edge, lined up on the electrostatic potential at the slab's middle atoms, less the slab's r²SCAN+rVV10 Fermi level. The range is the span of those atoms' line-ups. That span is between single sites of a thin, relaxed slab, and isn't the mean's error. In 173 test designs the innermost atoms alone moved the mean by at most about 0.25 eV.", "bulk_HSE06_and_r2SCAN_edges_seconds_on_16_CPUs": 79, "crystals": ["SrHfO₃ is indexed in Pnma, with a = 5.781 Å, b = 8.139 Å, c = 5.754 Å, as DFT relaxed it. It started from the Materials Project's entry mp-3378, which PET-MAD relaxed first."], "structure_relaxed_by_PET_MAD": {"cell_angstrom": [[5.781, 8.139, 0.0], [-5.781, 8.139, 0.0], [0.0, 0.0, 30.162]], "elements": ["O", "O", "O", "O", "O", "O", "Sr", "Sr", "Hf", "Hf", "Hf", "Hf", "Sr", "Sr", "O", "O", "O", "O", "O", "O", "O", "O", "O", "O", "O", "O", "Sr", "Sr", "Hf", "Hf", "Hf", "Hf", "Sr", "Sr", "O", "O", "O", "O", "O", "O", "O", "O", "O", "O", "O", "O", "Sr", "Sr", "Hf", "Hf", "Hf", "Hf", "Sr", "Sr", "O", "O", "O", "O", "O", "O", "O", "O", "O", "O", "O", "O", "Sr", "Sr", "Hf", "Hf", "Hf", "Hf", "Sr", "Sr", "O", "O", "O", "O", "O", "O", "Mo", "Mo", "Mo", "Mo", "Mo", "Mo", "Mo", "Mo", "Mo", "Mo", "Mo", "Mo", "Mo", "Mo", "Mo", "Mo", "Mo", "Mo", "Mo", "Mo", "Mo", "Mo", "Mo", "Mo", "Mo", "Mo", "Mo", "Mo", "Mo", "Mo", "Mo", "Mo", "Mo", "Mo", "Mo", "Mo", "Mo", "Mo", "Mo", "Mo", "Mo", "Mo", "Mo", "Mo", "Mo", "Mo", "Mo", "Mo", "Mo", "Mo", "Mo", "Mo", "Mo", "Mo", "Mo", "Mo"], "positions_angstrom": [[3.882, 8.093, 5.5], [-1.899, 8.093, 5.5], [-1.899, 12.255, 5.5], [-1.899, 4.115, 5.5], [0.201, 10.174, 6.038], [0.201, 2.034, 6.038], [2.731, 6.104, 6.349], [-3.05, 6.104, 6.349], [5.54, 8.187, 6.476], [-0.242, 8.187, 6.476], [-0.242, 4.021, 6.476], [-0.242, 12.161, 6.476], [-3.032, 10.174, 6.189], [2.749, 10.174, 6.189], [0.145, 6.104, 6.472], [0.145, 14.243, 6.472], [1.655, 3.899, 7.608], [1.655, 12.039, 7.608], [-4.126, 8.309, 7.608], [1.655, 8.309, 7.608], [-1.138, 8.389, 8.194], [4.643, 8.389, 8.194], [-1.138, 11.958, 8.194], [-1.138, 3.819, 8.194], [3.046, 6.104, 8.876], [-2.735, 6.104, 8.876], [0.161, 2.034, 9.342], [0.161, 10.174, 9.342], [-2.946, 8.123, 9.261], [2.835, 8.123, 9.261], [2.835, 4.086, 9.261], [2.835, 12.225, 9.261], [-0.151, 14.243, 9.324], [-0.151, 6.104, 9.324], [-2.991, 10.174, 9.632], [2.79, 10.174, 9.632], [1.257, 4.371, 10.546], [1.257, 12.51, 10.546], [1.257, 7.838, 10.546], [-4.524, 7.838, 10.546], [4.122, 7.892, 10.976], [-1.672, 7.904, 10.993], [-1.661, 12.438, 10.989], [-1.654, 4.303, 10.967], [-0.042, 10.164, 11.865], [-0.028, 2.038, 11.899], [2.764, 6.091, 12.136], [-3.034, 6.07, 12.156], [5.776, 8.109, 12.165], [-0.03, 8.136, 12.169], [-0.024, 4.09, 12.168], [0.008, 12.209, 12.198], [-2.788, 10.194, 12.179], [3.008, 10.171, 12.16], [0.084, 6.119, 12.475], [0.082, 14.23, 12.543], [1.616, 3.89, 13.519], [1.718, 11.928, 13.36], [-4.152, 8.373, 13.459], [1.595, 8.366, 13.564], [-1.263, 8.374, 13.9], [4.554, 8.36, 13.852], [-1.266, 11.896, 13.889], [-1.226, 3.917, 13.86], [3.092, 6.096, 14.603], [-2.898, 6.123, 14.656], [0.112, 2.042, 14.871], [0.21, 10.18, 14.955], [-2.904, 8.124, 15.109], [2.965, 8.117, 15.098], [2.915, 4.109, 15.112], [2.9, 12.234, 15.144], [0.014, 14.29, 15.032], [-0.081, 6.113, 14.905], [-3.224, 10.197, 15.428], [2.897, 10.161, 15.442], [1.215, 4.593, 16.434], [1.033, 12.255, 15.89], [1.468, 7.582, 16.488], [-4.686, 8.134, 16.345], [5.376, 8.552, 17.855], [5.739, 11.621, 17.848], [3.721, 13.252, 17.998], [1.784, 15.048, 17.976], [8.39, 12.593, 18.048], [6.233, 14.368, 17.883], [4.182, 16.117, 17.978], [2.262, 17.877, 17.603], [8.82, 15.509, 17.988], [6.574, 17.161, 18.003], [4.643, 19.008, 18.075], [3.479, 10.291, 17.672], [7.049, 20.245, 17.845], [4.968, 21.914, 18.117], [5.245, 7.122, 20.176], [5.634, 10.011, 20.057], [3.549, 11.737, 20.1], [1.517, 13.497, 20.193], [8.098, 11.14, 20.125], [6.045, 12.892, 20.169], [4.002, 14.65, 20.198], [1.917, 16.411, 20.141], [8.521, 14.072, 20.208], [6.478, 15.808, 20.184], [4.383, 17.568, 20.189], [8.964, 16.998, 20.106], [6.925, 18.716, 20.148], [4.849, 20.463, 20.22], [5.441, 8.549, 22.439], [5.854, 11.456, 22.439], [3.789, 13.2, 22.439], [1.725, 14.944, 22.439], [8.332, 12.618, 22.439], [6.267, 14.362, 22.439], [4.202, 16.107, 22.439], [2.138, 17.851, 22.439], [8.744, 15.525, 22.439], [6.68, 17.269, 22.439], [4.615, 19.014, 22.439], [3.376, 10.293, 22.439], [7.093, 20.176, 22.439], [5.028, 21.92, 22.439], [5.234, 7.095, 24.662], [5.648, 10.002, 24.662], [3.583, 11.746, 24.662], [1.518, 13.49, 24.662], [8.125, 11.165, 24.662], [6.06, 12.909, 24.662], [3.996, 14.653, 24.662], [1.931, 16.397, 24.662], [8.538, 14.072, 24.662], [6.473, 15.816, 24.662], [4.409, 17.56, 24.662], [8.951, 16.979, 24.662], [6.886, 18.723, 24.662], [4.822, 20.467, 24.662]]}, "structure_relaxed_by_DFT": {"cell_angstrom": [[5.781, 8.139, 0.0], [-5.781, 8.139, 0.0], [0.0, 0.0, 30.162]], "elements": ["O", "O", "O", "O", "O", "O", "Sr", "Sr", "Hf", "Hf", "Hf", "Hf", "Sr", "Sr", "O", "O", "O", "O", "O", "O", "O", "O", "O", "O", "O", "O", "Sr", "Sr", "Hf", "Hf", "Hf", "Hf", "Sr", "Sr", "O", "O", "O", "O", "O", "O", "O", "O", "O", "O", "O", "O", "Sr", "Sr", "Hf", "Hf", "Hf", "Hf", "Sr", "Sr", "O", "O", "O", "O", "O", "O", "O", "O", "O", "O", "O", "O", "Sr", "Sr", "Hf", "Hf", "Hf", "Hf", "Sr", "Sr", "O", "O", "O", "O", "O", "O", "Mo", "Mo", "Mo", "Mo", "Mo", "Mo", "Mo", "Mo", "Mo", "Mo", "Mo", "Mo", "Mo", "Mo", "Mo", "Mo", "Mo", "Mo", "Mo", "Mo", "Mo", "Mo", "Mo", "Mo", "Mo", "Mo", "Mo", "Mo", "Mo", "Mo", "Mo", "Mo", "Mo", "Mo", "Mo", "Mo", "Mo", "Mo", "Mo", "Mo", "Mo", "Mo", "Mo", "Mo", "Mo", "Mo", "Mo", "Mo", "Mo", "Mo", "Mo", "Mo", "Mo", "Mo", "Mo", "Mo"], "positions_angstrom": [[3.882, 8.093, 5.5], [-1.899, 8.093, 5.5], [-1.899, 12.255, 5.5], [-1.899, 4.115, 5.5], [0.201, 10.174, 6.038], [0.201, 2.034, 6.038], [2.731, 6.104, 6.349], [-3.05, 6.104, 6.349], [5.54, 8.187, 6.476], [-0.242, 8.187, 6.476], [-0.242, 4.021, 6.476], [-0.242, 12.161, 6.476], [-3.032, 10.174, 6.189], [2.749, 10.174, 6.189], [0.145, 6.104, 6.472], [0.145, 14.243, 6.472], [1.655, 3.899, 7.608], [1.655, 12.039, 7.608], [-4.126, 8.309, 7.608], [1.655, 8.309, 7.608], [-1.138, 8.389, 8.194], [4.643, 8.389, 8.194], [-1.138, 11.958, 8.194], [-1.138, 3.819, 8.194], [3.046, 6.104, 8.876], [-2.735, 6.104, 8.876], [0.161, 2.034, 9.342], [0.161, 10.174, 9.342], [-2.946, 8.123, 9.261], [2.835, 8.123, 9.261], [2.835, 4.086, 9.261], [2.835, 12.225, 9.261], [-0.151, 14.243, 9.324], [-0.151, 6.104, 9.324], [-2.991, 10.174, 9.632], [2.79, 10.174, 9.632], [1.257, 4.371, 10.546], [1.257, 12.51, 10.546], [1.257, 7.838, 10.546], [-4.524, 7.838, 10.546], [4.121, 7.89, 10.947], [-1.672, 7.896, 10.96], [-1.66, 12.451, 10.953], [-1.659, 4.323, 10.933], [-0.047, 10.164, 11.83], [-0.046, 2.042, 11.854], [2.76, 6.096, 12.121], [-3.044, 6.077, 12.163], [5.779, 8.119, 12.169], [-0.045, 8.141, 12.163], [-0.044, 4.089, 12.161], [-0.0, 12.208, 12.191], [-2.792, 10.182, 12.21], [3.01, 10.176, 12.185], [0.072, 6.123, 12.445], [0.056, 14.233, 12.512], [1.597, 3.887, 13.487], [1.703, 11.937, 13.331], [-4.161, 8.386, 13.44], [1.592, 8.378, 13.538], [-1.277, 8.383, 13.86], [4.549, 8.377, 13.825], [-1.277, 11.885, 13.852], [-1.25, 3.922, 13.822], [3.076, 6.098, 14.572], [-2.928, 6.135, 14.629], [0.101, 2.056, 14.873], [0.217, 10.166, 14.915], [-2.9, 8.128, 15.134], [2.96, 8.12, 15.066], [2.89, 4.104, 15.068], [2.871, 12.26, 15.139], [-0.003, 14.282, 15.003], [-0.069, 6.122, 14.874], [-3.21, 10.202, 15.394], [2.934, 10.176, 15.391], [1.221, 4.591, 16.395], [0.989, 12.237, 15.837], [1.488, 7.587, 16.452], [-4.729, 8.122, 16.283], [5.374, 8.573, 17.828], [5.76, 11.616, 17.855], [3.695, 13.286, 17.952], [1.734, 15.017, 17.947], [8.409, 12.578, 18.02], [6.294, 14.349, 17.855], [4.172, 16.095, 17.923], [2.182, 17.861, 17.652], [8.827, 15.508, 17.98], [6.619, 17.173, 17.99], [4.645, 18.954, 18.027], [3.467, 10.3, 17.649], [7.052, 20.212, 17.831], [4.98, 21.9, 18.081], [5.246, 7.105, 20.15], [5.637, 9.997, 20.036], [3.548, 11.729, 20.087], [1.523, 13.488, 20.166], [8.095, 11.138, 20.108], [6.041, 12.894, 20.138], [3.996, 14.645, 20.173], [1.925, 16.405, 20.098], [8.499, 14.059, 20.163], [6.471, 15.801, 20.143], [4.401, 17.558, 20.153], [8.951, 16.979, 20.091], [6.906, 18.712, 20.124], [4.844, 20.457, 20.169], [5.438, 8.54, 22.382], [5.851, 11.447, 22.382], [3.786, 13.191, 22.382], [1.722, 14.935, 22.382], [8.328, 12.61, 22.382], [6.264, 14.354, 22.382], [4.199, 16.098, 22.382], [2.134, 17.842, 22.382], [8.741, 15.516, 22.382], [6.677, 17.26, 22.382], [4.612, 19.005, 22.382], [3.373, 10.284, 22.382], [7.09, 20.167, 22.382], [5.025, 21.912, 22.382], [5.231, 7.086, 24.605], [5.644, 9.993, 24.605], [3.58, 11.737, 24.605], [1.515, 13.482, 24.605], [8.122, 11.156, 24.605], [6.057, 12.9, 24.605], [3.992, 14.644, 24.605], [1.928, 16.388, 24.605], [8.535, 14.063, 24.605], [6.47, 15.807, 24.605], [4.406, 17.551, 24.605], [8.948, 16.97, 24.605], [6.883, 18.714, 24.605], [4.818, 20.458, 24.605]]}, "notes_on_the_results": {"warnings": ["The ceramic's top, from which the height is taken, is at its highest O, and 0.48 Å above the bare face's. Of the atoms in its outer 1 Å, 3 of 8 O have risen by 0.31 to 0.48 Å, 2 of 4 Hf have risen by 0.14 to 0.15 Å, 3 of 8 O have sunk by 0.14 to 0.42 Å and 4 of 4 Sr have sunk by 0.12 to 0.43 Å. The rest have kept their heights within 0.1 Å."]}, "run_times": ["search of a film's placings with PET-MAD (136 atoms): 127 s on 16 vCPUs (AMD EPYC).", "r²SCAN+rVV10 relaxation of a slab, 5 runs (56 to 136 atoms): 47 to 1,033 s each on 16 vCPUs (AMD EPYC, Intel Xeon).", "r²SCAN+rVV10 levels of a slab (136 atoms): 151 s on 16 vCPUs (Intel Xeon)."]}